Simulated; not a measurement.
{"material": "amorphous SiO₂/largely crystalline HfO₂ with an oxide layer of 75% Be and 25% Ce", "family": "dipole layers between amorphous silica and largely crystalline hafnia", "design": {"dopant": "Be", "codopant": "Ce", "share": 25}, "added_cations_1e14_per_cm2": {"Be": 5.44, "Ce": 1.81}, "method": "Learned potentials made this structure. NEP89 quenched the two films, and PET-MAD relaxed them, and then, with every mass set to 25 u, melted the middle of the stack at 5000 K, held it at 3200 K for 4.5 ps, cooled it to 1400 K in 9 ps and then to 100 K, and relaxed it. r²SCAN at 500 eV (PAW, Γ point, dipole correction) then relaxed it for up to 12 steps, towards 0.12 eV/Å. Atoms tagged 0 stayed where the potentials put them, and those tagged 2 moved as one body. The undoped stacks' and crystalline oxides' values were calculated beforehand in the DFT code, with the same PAW files. A threshold shift is the vacuum step of a blank, which is the same stack with a layer of HfO₂, less this stack's.", "check_against_measurements": "This method missed its check: for six elements, differences between mean shifts were 0.32 V off, where 0.25 was allowed and predicting no change gives 0.44. That supports a large change's direction, and not its size. The other quantities are unchecked. No measured shift was compared for Be. No measured shift was compared for Ce.", "limits": "There is no silicon channel, gate metal or fixed charge, and the layer was put at the interface by hand. The potentials have no explicit long-range electrostatics. PET-MAD's energies favour large dipoles more than r²SCAN's do, so it probably exaggerates differences between layers. The slab's free faces can set its gap. The melt's height is fixed by an assumed volume for each oxide, which the added thickness mostly repeats.", "note": "This is one small glass. Its step scatters from glass to glass by 0.6 to 1.2 V, depending on the layer, so only the mean of many is a prediction. A state's shares are as the DFT code divides it among the atoms, and another division would give other shares.", "zero_of_the_shifts": "The blank only adds HfO₂ to HfO₂, which should shift nothing, yet its vacuum step lies 0.26 ± 0.05 V from that of the stack with no layer, for an unknown cause. So the zero of these shifts is unsure by about that much, and those from the blank were mostly more negative than the measured ones. This layer's mean shift is negative from the blank and positive from the stack with no layer, so the calculation doesn't show which way it moves a threshold.", "threshold_shift_of_all_cells_V": {"mean": -0.1, "standard_error": 0.067, "cells": 124, "mean_from_the_stack_with_no_layer": 0.153}, "r2SCAN": {"vacuum_step_hafnia_less_silica_eV": -1.007, "slab_gap_eV": 0.718, "highest_filled_state_shares": {"O": 0.95, "Si": 0.0, "Hf": 0.05, "Be": 0.0, "Ce": 0.0}, "lowest_empty_state_shares": {"O": 0.04, "Si": 0.0, "Hf": 0.0, "Be": 0.0, "Ce": 0.96}, "threshold_shift_V": -0.552, "largest_force_left_eV_per_angstrom": 0.571, "dopants": {"Be": {"effective_coordination_number": 3.07, "oxygen_bond_angstrom": 1.56, "share_of_its_oxygens_on_Si": 0.47, "share_of_its_oxygens_on_Hf": 0.4}, "Ce": {"effective_coordination_number": 3.99, "oxygen_bond_angstrom": 2.191, "share_of_its_oxygens_on_Si": 0.6, "share_of_its_oxygens_on_Hf": 0.2}}, "Si_O_Si_bridges": 41, "oxygens_on_one_Si": 14, "O_O_bonds": 0}, "structure_from_the_learned_potentials": {"cell_angstrom": [10.5, 10.5, 28.0], "elements": "O O Si O O O O Si Si O O Si O O O Si O O Si Si Si O O Si O O O Si O O Si Si O O O O O Si Si O O O Si Si O O Si O O Si O O O O O O O O O Si O Si Si O O O O Si Si O O Si O Hf O Hf O Hf Hf O O Hf Hf O O O O Hf O O O O O O O Hf O Hf O Hf O Hf O O Hf O O Hf O O O Hf O Hf O O O O O Hf O O O Hf O O O O Hf Hf O Hf Hf Hf O O O Hf O O O O O Hf Be Be Ce O Be Ce O O Be O O Be O O O O Be O", "tags": "011101000101001110010010000011001100010010101110111010100001101011110111112211121121222211222112111112122111222222221111121112121221121222211222111111111111111111", "positions_angstrom": [[2.293, 9.936, 7.149], [5.75, 9.968, 14.685], [4.699, 9.112, 10.823], [2.792, 3.637, 12.757], [10.026, 10.475, 7.354], [9.194, 7.713, 12.35], [7.614, 9.796, 6.046], [3.198, 8.731, 6.555], [0.568, 2.601, 8.622], [7.961, 0.82, 10.01], [9.346, 1.275, 5.258], [4.035, 2.937, 12.067], [1.461, 1.271, 8.63], [9.196, 4.045, 5.389], [5.567, 3.518, 12.472], [6.212, 6.533, 9.718], [6.712, 8.038, 12.768], [6.15, 9.936, 8.201], [1.002, 10.329, 8.049], [6.757, 4.334, 11.644], [3.392, 6.002, 7.431], [3.493, 7.612, 7.708], [7.54, 5.515, 12.453], [0.441, 7.893, 5.755], [5.853, 1.203, 6.24], [0.282, 7.858, 7.396], [1.754, 5.787, 7.498], [6.083, 5.442, 6.697], [7.594, 7.095, 10.368], [5.677, 10.398, 10.614], [0.398, 6.431, 8.207], [9.341, 2.633, 6.178], [5.934, 5.104, 10.464], [3.841, 3.103, 10.465], [2.081, 8.043, 5.483], [0.166, 2.857, 7.08], [4.703, 9.292, 6.073], [2.995, 4.265, 9.708], [6.062, 10.117, 6.585], [10.09, 9.16, 5.173], [9.824, 1.577, 11.907], [6.029, 2.026, 8.7], [4.551, 7.052, 15.447], [9.2, 10.286, 5.949], [0.803, 9.474, 9.43], [1.553, 3.722, 9.24], [1.776, 9.467, 10.705], [9.614, 5.577, 7.611], [1.579, 0.116, 11.843], [8.848, 2.021, 10.721], [9.745, 2.626, 9.515], [6.267, 6.156, 8.14], [4.459, 9.085, 12.463], [4.55, 5.86, 6.23], [7.708, 1.553, 14.254], [10.116, 6.56, 5.243], [7.469, 5.895, 5.923], [5.995, 3.833, 6.701], [8.076, 2.392, 7.158], [6.483, 0.571, 9.381], [4.16, 1.46, 12.818], [9.087, 5.544, 6.034], [6.139, 9.236, 16.168], [3.85, 4.76, 8.401], [1.657, 8.021, 11.485], [3.291, 9.539, 10.156], [5.13, 7.69, 10.148], [1.397, 6.414, 11.132], [6.465, 2.39, 7.183], [7.792, 3.19, 11.174], [0.41, 6.462, 9.807], [7.743, 7.106, 12.012], [6.402, 9.811, 19.244], [8.01, 0.411, 18.588], [4.643, 0.406, 20.817], [8.135, 1.668, 22.396], [9.644, 7.557, 15.391], [1.186, 5.782, 18.685], [9.844, 3.28, 17.473], [6.381, 2.819, 22.825], [4.782, 1.836, 17.076], [4.755, 0.539, 18.698], [9.881, 4.253, 21.294], [6.456, 1.766, 18.97], [4.643, 5.655, 20.812], [9.888, 0.377, 22.77], [1.132, 0.411, 20.813], [4.637, 6.915, 22.393], [1.273, 7.172, 17.146], [9.658, 6.972, 18.476], [9.891, 8.068, 22.823], [8.139, 8.384, 21.01], [4.64, 8.382, 21.005], [2.894, 1.72, 18.86], [6.324, 4.453, 19.194], [4.636, 1.668, 22.396], [1.044, 9.152, 14.041], [4.657, 5.884, 18.718], [4.808, 9.572, 17.147], [6.379, 3.206, 17.52], [4.11, 6.853, 17.004], [1.133, 1.668, 22.395], [4.622, 4.422, 17.235], [1.132, 3.135, 21.003], [1.134, 6.918, 22.39], [9.918, 1.722, 18.704], [1.392, 1.766, 16.807], [0.064, 7.486, 13.651], [6.392, 0.377, 22.768], [4.635, 3.129, 21.001], [2.885, 5.626, 22.755], [9.888, 9.505, 21.297], [8.131, 5.661, 20.813], [2.884, 4.248, 21.291], [8.133, 3.134, 21.005], [1.127, 5.659, 20.81], [2.931, 9.744, 19.092], [1.135, 4.317, 17.248], [2.866, 4.489, 19.113], [10.118, 8.344, 17.127], [2.896, 7.057, 19.076], [2.885, 8.066, 22.821], [6.392, 6.912, 18.546], [2.931, 3.122, 17.39], [9.946, 4.534, 19.199], [6.386, 5.626, 22.769], [9.897, 2.598, 15.515], [6.385, 8.067, 22.827], [2.897, 8.404, 17.518], [6.391, 9.501, 21.299], [8.143, 0.41, 20.814], [1.162, 0.59, 18.582], [8.006, 5.856, 18.765], [6.384, 4.252, 21.296], [2.7, 5.586, 10.634], [9.883, 2.819, 22.823], [2.885, 0.376, 22.764], [8.137, 6.915, 22.397], [2.884, 2.817, 22.821], [8.141, 4.444, 17.315], [9.787, 9.705, 18.881], [1.138, 8.385, 20.999], [9.882, 5.627, 22.765], [2.888, 9.501, 21.296], [4.595, 4.365, 15.483], [2.478, 2.953, 14.048], [5.77, 1.839, 14.437], [3.336, 3.251, 15.309], [8.532, 1.93, 15.45], [2.837, 10.031, 13.817], [6.05, 7.704, 15.62], [1.233, 9.667, 17.089], [0.641, 1.226, 12.516], [7.564, 9.648, 16.861], [3.446, 8.248, 15.139], [5.776, 8.986, 13.373], [6.078, 3.602, 15.45], [1.423, 1.661, 13.996], [0.831, 5.954, 12.567], [4.497, 5.684, 14.691], [0.733, 1.892, 15.386], [7.967, 1.865, 16.943]]}, "structure_after_r2SCAN": {"cell_angstrom": [10.5, 10.5, 28.0], "elements": "O O Si O O O O Si Si O O Si O O O Si O O Si Si Si O O Si O O O Si O O Si Si O O O O O Si Si O O O Si Si O O Si O O Si O O O O O O O O O Si O Si Si O O O O Si Si O O Si O Hf O Hf O Hf Hf O O Hf Hf O O O O Hf O O O O O O O Hf O Hf O Hf O Hf O O Hf O O Hf O O O Hf O Hf O O O O O Hf O O O Hf O O O O Hf Hf O Hf Hf Hf O O O Hf O O O O O Hf Be Be Ce O Be Ce O O Be O O Be O O O O Be O", "tags": "011101000101001110010010000011001100010010101110111010100001101011110111112211121121222211222112111112122111222222221111121112121221121222211222111111111111111111", "positions_angstrom": [[2.293, 9.936, 7.149], [5.402, 9.771, 14.537], [4.704, 9.018, 10.788], [2.644, 3.415, 12.672], [10.026, 10.475, 7.354], [9.236, 7.583, 12.337], [7.614, 9.796, 6.046], [3.198, 8.731, 6.555], [0.568, 2.601, 8.622], [7.925, 0.786, 10.007], [9.346, 1.275, 5.258], [3.95, 2.842, 12.001], [1.461, 1.271, 8.63], [9.196, 4.045, 5.389], [5.486, 3.464, 12.351], [6.273, 6.483, 9.704], [6.721, 8.027, 12.605], [6.15, 9.936, 8.201], [1.002, 10.329, 8.049], [6.726, 4.273, 11.616], [3.392, 6.002, 7.431], [3.493, 7.612, 7.708], [7.502, 5.449, 12.433], [0.441, 7.893, 5.755], [5.853, 1.203, 6.24], [0.282, 7.858, 7.396], [1.754, 5.787, 7.498], [6.083, 5.442, 6.697], [7.675, 6.998, 10.326], [5.661, 10.354, 10.634], [0.398, 6.431, 8.207], [9.341, 2.633, 6.178], [6.002, 5.016, 10.375], [3.811, 3.045, 10.396], [2.081, 8.043, 5.483], [0.166, 2.857, 7.08], [4.703, 9.292, 6.073], [2.99, 4.237, 9.68], [6.062, 10.117, 6.585], [10.09, 9.16, 5.173], [9.829, 1.411, 11.836], [6.029, 2.026, 8.7], [4.251, 6.48, 15.141], [9.2, 10.286, 5.949], [0.818, 9.436, 9.406], [1.528, 3.736, 9.232], [1.82, 9.349, 10.652], [9.614, 5.577, 7.611], [1.642, -0.039, 11.802], [8.864, 1.95, 10.699], [9.725, 2.628, 9.514], [6.267, 6.156, 8.14], [4.356, 8.85, 12.395], [4.55, 5.86, 6.23], [7.894, 0.523, 14.115], [10.116, 6.56, 5.243], [7.469, 5.895, 5.923], [5.995, 3.833, 6.701], [8.076, 2.392, 7.158], [6.448, 0.556, 9.377], [4.175, 1.321, 12.62], [9.087, 5.544, 6.034], [5.745, 8.84, 15.899], [3.85, 4.76, 8.401], [1.678, 7.925, 11.468], [3.319, 9.418, 10.06], [5.194, 7.631, 10.112], [1.414, 6.327, 11.108], [6.465, 2.39, 7.183], [7.764, 3.03, 11.334], [0.42, 6.417, 9.801], [7.773, 7.037, 11.972], [6.093, 9.067, 19.04], [7.711, -0.354, 18.406], [4.372, -0.373, 20.62], [7.864, 0.888, 22.199], [9.517, 7.15, 15.196], [0.923, 5.012, 18.492], [9.51, 2.565, 17.335], [6.11, 2.039, 22.628], [4.424, 1.215, 17.034], [4.459, -0.142, 18.555], [9.61, 3.474, 21.097], [6.211, 1.034, 18.738], [4.371, 4.876, 20.615], [9.617, -0.402, 22.574], [0.86, -0.368, 20.616], [4.366, 6.136, 22.197], [1.042, 6.418, 16.975], [9.426, 6.157, 18.293], [9.619, 7.289, 22.626], [7.867, 7.604, 20.813], [4.368, 7.603, 20.808], [2.602, 1.027, 18.786], [6.075, 3.689, 18.975], [4.364, 0.888, 22.2], [0.932, 9.114, 14.032], [4.455, 5.173, 18.494], [4.422, 9.005, 16.882], [6.113, 2.435, 17.23], [4.027, 6.31, 16.758], [0.861, 0.889, 22.198], [4.489, 3.787, 16.976], [0.86, 2.356, 20.807], [0.863, 6.139, 22.193], [9.736, 0.967, 18.494], [1.39, 0.946, 16.553], [0.119, 7.329, 13.614], [6.12, -0.402, 22.571], [4.363, 2.35, 20.805], [2.613, 4.847, 22.559], [9.616, 8.726, 21.1], [7.859, 4.882, 20.616], [2.612, 3.469, 21.094], [7.861, 2.355, 20.809], [0.855, 4.88, 20.613], [2.699, 9.002, 18.928], [0.818, 3.542, 17.105], [2.65, 3.765, 18.894], [9.909, 7.624, 17.055], [2.677, 6.295, 18.854], [2.614, 7.286, 22.625], [6.175, 6.201, 18.382], [2.726, 2.44, 17.224], [9.634, 3.764, 19.025], [6.114, 4.847, 22.572], [9.764, 1.856, 15.413], [6.114, 7.288, 22.63], [2.642, 7.671, 17.373], [6.119, 8.722, 21.102], [7.872, -0.369, 20.618], [0.975, -0.097, 18.417], [7.739, 5.082, 18.579], [6.112, 3.473, 21.099], [2.748, 5.549, 10.626], [9.611, 2.04, 22.626], [2.614, -0.403, 22.567], [7.865, 6.136, 22.201], [2.613, 2.038, 22.624], [7.849, 3.745, 17.055], [9.441, 8.918, 18.7], [0.866, 7.606, 20.803], [9.61, 4.848, 22.569], [2.617, 8.722, 21.1], [4.389, 3.686, 15.276], [2.287, 2.656, 13.918], [6.212, 1.334, 13.486], [3.0, 2.85, 15.226], [8.484, 1.041, 15.39], [2.798, 9.787, 13.845], [5.63, 7.427, 15.011], [0.983, 8.918, 16.992], [0.633, 0.985, 12.444], [7.156, 9.078, 16.632], [3.044, 7.586, 14.8], [5.586, 8.524, 13.413], [5.766, 2.605, 15.103], [1.339, 1.365, 13.844], [0.83, 5.804, 12.504], [4.409, 5.058, 14.51], [0.659, 1.325, 15.246], [7.799, 1.157, 16.787]]}, "run_times": ["melt and quench of 2 cells with the learned potential PET-MAD, 64 runs (162 atoms): 1,854 to 4,591 s each on 4 vCPUs (AMD EPYC, Intel Xeon).", "r²SCAN relaxation, 128 runs (162 atoms): 320 to 6,192 s each on 16 vCPUs (AMD EPYC, Intel Xeon).", "HSE06 single point, 4 runs (162 atoms): 455 to 1,738 s each on 16 vCPUs (AMD EPYC, Intel Xeon)."]}